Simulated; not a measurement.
{"formula": "CsErTa6Br18", "space_group": "P-31c", "property": "orbital make-up of the electronic states", "method": {"name": "r²SCAN+rVV10, with Löwdin's projections of the states", "program": "our DFT code", "known_error": "In our tests on 61 crystals, our DFT code and VASP agreed within 0.05 eV on a centre and 1 point on a share nine times in ten, but another choice of orbitals often changes a share by 10 to 60% of itself, and typically moves a centre by 0.1 eV, or by 0.3 for an early metal's d and 0.7 for a metal's p."}, "notes": ["Our DFT code projects the states on free atoms' orbitals, made orthogonal by Löwdin's method, and our own script averages over energy, so counts and shares are approximate.", "A shell's centre is the mean energy of the middle 80% of its filled states, over all its element's atoms, and its marks are the means around their 10% and 90% points. Its count includes its share of the bonds, so a formally empty shell has one too.", "Energies are from the valence-band top, and states are counted down to −17 eV. A shell may have gaps between its marks, so its centre is a mean and needn't be a level. Weight in a distant band can pull a mark far out, and the centre too.", "The shares of the highest filled and the lowest empty state are means over any states that are degenerate with them. Those within 0.3 eV can differ, since a flatter band nearby can outweigh that state.", "The rest of the states lies in shells that aren't named, such as most elements' outer s, or in no orbital, as between the atoms. Most metals' empty p shells aren't projected on, so their neighbours' counts and shares take in part of that weight.", "The empty d shell of Cs isn't projected on, so the other atoms' shares take in part of that weight.", "The d shell of Er is wide enough to take in part of the neighbours' states, so its weight in the filled states can be too high.", "These states are calculated without spin–orbit coupling, which would split Br 4p, Cs 5p and Ta 5d.", "The remaining notes are on the crystal's structure and ground state.", "Er is calculated as trivalent, with its 4f electrons held in the core, so their moment and levels are left out. Its PAW file is pslibrary's, regenerated with an added f projector that was set by agreement with VASP.", "The gap of a halide in r²SCAN+rVV10 is typically 25 to 35% too narrow, by our tests.", "The ground state's values with spin–orbit coupling are our DFT code's without it, plus the changes that VASP finds in r²SCAN, since our DFT code can't add it with our PAW files that hold 4f electrons in the core."], "structure": {"cell": {"a": 9.666, "c": 18.075}, "sites": [["Cs", "2c", "1/3", "2/3", 0.25], ["Er", "2d", "2/3", "1/3", 0.25], ["Ta", "12i", 0.0371, 0.188, 0.565], ["Br", "12i", 0.0448, 0.235, 0.338], ["Br", "12i", 0.0823, 0.4499, 0.6615], ["Br", "12i", 0.1444, 0.4237, 0.0009]], "relaxed_in": "r²SCAN+rVV10", "starting_structure": "a calculated one from the Materials Project"}, "values": {"filled_shells": {"Cs 5p": {"electrons_per_atom": 6.0, "centre_eV": -9.14, "lower_mark_eV": -9.2, "upper_mark_eV": -9.1}, "Er 5d": {"electrons_per_atom": 1.7, "centre_eV": null, "lower_mark_eV": null, "upper_mark_eV": -2.8}, "Ta 5d": {"electrons_per_atom": 3.8, "centre_eV": -3.16, "lower_mark_eV": null, "upper_mark_eV": -1.1}, "Br 4p": {"electrons_per_atom": 5.3, "centre_eV": -3.98, "lower_mark_eV": -5.8, "upper_mark_eV": -2.4}}, "shares_within_0.3_eV_of_the_valence_band_top_percent": {"Ta 5d": 61, "Br 4p": 35, "the rest": 4}, "shares_within_0.3_eV_of_the_conduction_band_bottom_percent": {"Ta 5d": 76, "Br 4p": 19, "the rest": 4}, "shares_of_the_highest_filled_state_percent": {"Ta 5d": 59, "Br 4p": 37, "the rest": 4}, "shares_of_the_lowest_empty_state_percent": {"Ta 5d": 72, "Br 4p": 22, "Er 5d": 1, "the rest": 6}}, "ground_state": {"method": "r²SCAN+rVV10", "program": "our DFT code", "energy_above_hull_meV_per_atom": 0, "magnetic_order_without_4f_moments": "none"}, "notes_on_the_results": {"notes": ["Part of Er 5d lies far down, among the s bands, which pull its lower mark down to −15.6 eV, and can pull its centre too, which comes out at −5.19 eV, so neither is given as a value.", "Part of Ta 5d lies far down, among the s bands, which pull its lower mark down to −7.8 eV, so that isn't given as a value.", "The highest energy at which Cs 5p holds most of the states is −9.12 eV, and the next band begins 2.00 eV above that."]}, "run_times": {"this_property": ["Our DFT code, r²SCAN+rVV10 single point with density of states (52 atoms, 3×3×3 k-mesh, 147-point k-mesh for the density of states): 2.7 min on 16 vCPUs (AMD EPYC)."]}}